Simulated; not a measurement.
{"formula": "CuAu2", "space_group": "I4/mmm", "property": "Bader charges", "method": {"name": "r²SCAN, with Bader's analysis of the density", "program": "our DFT code", "known_error": "In our tests on over 100 crystals, our DFT code's and VASP's mean charges of an element differed by 0.01 e in the median, and by about 0.3 e at most, in perchlorates, where our DFT code's match a calculation with all the electrons."}, "notes": ["A Bader charge is not an oxidation state: in a salt it's usually smaller, and in an alloy it also counts how the atoms share the space.", "Our own script averages the atoms' charges, and gives any maximum of the density on a bond between two like atoms of a non-metal or metalloid to those atoms.", "Electrons between the atoms, as in an electride, count as an atom's unless the density has a maximum there.", "The values leave out spin–orbit coupling."], "structure": {"cell": {"a": 2.853, "c": 11.478}, "sites": [["Cu", "2a", 0, 0, 0], ["Au", "4e", 0, 0, 0.3457]], "relaxed_in": "r²SCAN", "starting_structure": "a calculated one from the Alexandria database"}, "values": {"mean_charges_e": {"Cu": 0.39, "Au": -0.19}, "mean_basin_volumes_Å3": {"Cu": 10.9, "Au": 17.9}}, "ground_state": {"method": "r²SCAN", "program": "our DFT code", "energy_above_hull_meV_per_atom": 0, "magnetic_order": "none"}, "notes_on_the_results": {"notes": ["The remaining notes are on the crystal's structure and ground state.", "The crystal's relaxation began in space group Immm with 3 atoms in the primitive cell, and ended within 0.03 Å of the higher symmetry of space group I4/mmm."]}, "run_times": {"this_property": ["Our DFT code, r²SCAN single point with Bader charges (3 atoms, 4,608 k-points): 20 s on 4 vCPUs (Intel Xeon)."]}}